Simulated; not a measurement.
{"property": "adsorption energy", "adsorbate": "HexSH", "adsorbate_name": "hexanethiol", "adsorbate_formula": "C6H14S", "surface": "bare Cu₂O(111)", "series": ["Adsorption of H2S and the thiols, RSH, on bare Cu₂O(111), changing the group R", "Adsorption of HexSH on bare oxides, changing the oxide"], "definition": "The energy of the slab with one adsorbate, less those of the relaxed clean slab and the free adsorbate, so that a negative one means binding. It has no zero-point, thermal or spin–orbit term.", "method": "Plane-wave PAW DFT in our DFT code, with a dipole correction and Gaussian smearing of 0.01 eV, extrapolated to none. r²SCAN+rVV10 relaxed the slabs at a cutoff of 570 eV with the Γ point. rev-vdW-DF2, RPBE-D3, HSE06-D3 and ωB97M-V are self-consistent single points on those structures, at 510 eV (570 for ωB97M-V). D3 is the dftd3 library's, with zero damping for RPBE and Becke–Johnson damping for HSE06. VASP 6.6.1 repeated the main single points at 600 eV, from two starts of the spins and with a free moment. The free adsorbate is in a box, at Γ, relaxed from a conformer that the learned potential OrbMol chose. Our DFT code's cutoffs are the middle of a smooth edge, and its single points have its search for lower electronic states. The slab's runs have no spin, and that with the adsorbate was tested for a magnetic state.", "slab": "The slab was cut from the bulk crystal, with 4 trilayers, of which the lowest 2 are held. Its back is bare and relaxed. Its cell has 32 O and 64 Cu, and one adsorbate on one side, which is 0.81 per nm².", "search": "The learned potential PET-MAD with D3 and another learned potential proposed poses from 240 starts and 48 further moves. DFT took a few steps in 10 trials, and went on to relax 4. The search was for the whole molecule, and didn't look for its reactions, whose products may lie much lower. Starts were put in contact, so a barrier may lie between the gas and a structure here.", "known_errors": "Against 25 measured energies of small molecules on bare MgO, TiO₂ and ZnO, r²SCAN+rVV10 passed our check. It missed them by 0.12 eV on average (20% of their mean), always binding too strongly, and changes between like cases by 0.08 eV (23%). The other methods' errors in the energies were 9% in rev-vdW-DF2, 17% in RPBE-D3, 24% in HSE06-D3 and 19% in ωB97M-V. None of those adsorbates had S, so this case counts as unchecked. In 76 adsorptions of molecules on silicon and, less often, its oxide and nitride, mostly weak ones, the mean differences from our values corrected to CCSD(T) were 8% (0.05 eV) for r²SCAN+rVV10, 10% for rev-vdW-DF2, 12% for ωB97M-V, 15% for RPBE-D3 and 17% for HSE06-D3. In 70 random cases, two searches that were at least as thorough as this one differed by over 0.05 eV in five (by up to 1.2 eV, or about 50%), and in a sixth only one of them found a minimum with the molecule whole. So a lower structure is missed in a few per cent or more. In 25 cases, 1.3 to 2 times the area moved the energy by 0.02 eV on average (1%), and 0.19 at most. In 27 cases on nine crystalline faces, a slab half as thick again moved it by 0.01 eV on average (1%) and 0.08 at most, but on rutile TiO₂(110) the thickness moved it by up to 0.3 eV (12%).", "notes": ["This is the stoichiometric face, whose singly bonded Cu have sunk sideways, 1.6 Å from their sites, and move easily. A face without them may be more stable, and wasn't tried.", "Relaxed again without the adsorbate, the slab ended 0.10 eV below its first form in r²SCAN+rVV10, and the energies count from that lower one. The search was then made again on the lowered slab, and its counts are of that second one."], "adsorption_energy_eV": {"r²SCAN+rVV10": -2.12, "rev-vdW-DF2": -1.79, "RPBE-D3": -2.19, "HSE06-D3": -2.34, "ωB97M-V": -2.23, "r²SCAN+rVV10 in VASP": -2.15}, "agreement": "The 5 functionals agree on the sign. They span 0.55 eV, or 26% of r²SCAN+rVV10's value.", "log10_of_the_desorption_rate_per_s": {"about": "Only an estimate, which takes the binding energy for the barrier. Its prefactor of 1e16 per second is assumed, and could be off by two or three powers of ten. Each 0.1 eV of error in the energy is about another, and r²SCAN+rVV10 mostly binds too strongly, so the true rate is probably higher, and may lie outside the range. A reaction may come first.", "150 °C": {"r²SCAN+rVV10": -9, "range_over_the_functionals": [-12, -5]}, "300 °C": {"r²SCAN+rVV10": -3, "range_over_the_functionals": [-5, 0]}}, "in_r²SCAN+rVV10": {"geometry": {"about": "A bond here is a distance within 0.4 Å of the sum of two covalent radii, or 0.3 Å with H.", "binding": "Its S is bonded to 1 Cu of the surface; 1 of its H is bonded to 1 Cu of the surface; 1 of its C is bonded to 1 Cu of the surface. It donates 1 hydrogen bond.", "bonds_to_the_surface": {"adsorbate S (which had bonds to 1 C and 1 H) to surface Cu (which had bonds to 1 O)": {"ang": [2.16], "bond_index_ICOBI": [0.43]}, "adsorbate H (which had bonds to 1 C) to surface Cu (which had bonds to 1 O)": {"ang": [1.84], "bond_index_ICOBI": [0.07]}, "adsorbate C (which had bonds to 2 C and 2 H) to surface Cu (which had bonds to 1 O)": {"ang": [2.35], "bond_index_ICOBI": [0.08]}}, "hydrogen_bonds_ang": [{"adsorbate S–H···O": 2.23}], "height_of_its_lowest_S_over_the_outermost_O_ang": 1.62, "its_most_changed_bonds_free_and_adsorbed_ang": {"C–H": [[1.095, 1.127], [1.095, 1.112], [1.094, 1.098], [1.093, 1.091]], "S–C": [[1.823, 1.841]], "S–H": [[1.343, 1.356]]}, "angles_free_and_adsorbed_deg": {"at its bonded S": [[96.6], [96.7]]}, "largest_move_in_the_slab_but_for_H_ang": {"Cu": 0.9}, "shortest_distance_to_its_periodic_images_ang": 5.07}, "parts_of_the_energy_eV": {"straining_the_slab": 0.51, "straining_the_adsorbate": 0.15, "between_its_periodic_images_without_the_slab": -0.01, "joining_the_two_in_those_shapes": -2.77}, "rVV10's_term_within_the_whole_eV": -0.6, "bader_charges_e": {"net_on_the_adsorbate's_atoms": 0.16, "at_its_closest_bonds_before_and_after": {"adsorbate S (which had bonds to 1 C and 1 H)": [0.0, -0.04], "adsorbate H (which had bonds to 1 C)": [-0.03, -0.04], "adsorbate C (which had bonds to 2 C and 2 H)": [0.08, -0.01], "surface Cu (which had bonds to 1 O)": [0.33, 0.46]}}, "dipole_of_the_free_adsorbate_debye": 1.62, "shift_of_the_vacuum_level_on_adsorption_eV": -1.08, "other_relaxed_structures": [{"binding": "Its S is bonded to 1 Cu of the surface; 1 of its C is bonded to 1 Cu of the surface; 1 of its H is bonded to 1 Cu of the surface.", "closest_bonds": ["adsorbate S (which had bonds to 1 C and 1 H) to surface Cu (which had bonds to 1 O), 2.15 Å", "adsorbate C (which had bonds to 1 C and 3 H) to surface Cu (which had bonds to 1 O), 2.29 Å"], "energy_from_the_same_zero_eV": -2.11}, {"binding": "Its S is bonded to 1 Cu of the surface.", "closest_bonds": ["adsorbate S (which had bonds to 1 C and 1 H) to surface Cu (which had bonds to 1 O), 2.16 Å"], "energy_from_the_same_zero_eV": -2.06}], "structure": {"about": "In Å, from the slab's nearest atom, with z along the outward normal.", "cell_ang": [[11.965, 0.0, 0.0], [-5.982, 10.362, 0.0], [0.0, 0.0, 33.0]], "adsorbate": ["C 0.22 -1.04 3.24", "C -0.61 -0.23 2.26", "C -1.75 0.59 2.87", "C -2.82 -0.27 3.55", "C -4.04 0.55 4.00", "C -4.93 1.03 2.86", "S -6.00 -0.30 2.20", "H 1.06 -1.51 2.74", "H -0.38 -1.82 3.71", "H 0.61 -0.40 4.04", "H -1.05 -0.92 1.51", "H 0.08 0.51 1.77", "H -1.33 1.30 3.60", "H -2.20 1.20 2.08", "H -2.39 -0.76 4.42", "H -3.12 -1.07 2.86", "H -3.69 1.43 4.54", "H -4.64 -0.04 4.70", "H -5.63 1.80 3.18", "H -4.35 1.45 2.03", "H -5.06 -1.27 2.17"], "nearest_atoms_of_the_slab": ["Cu 0.00 0.00 0.00", "Cu -6.10 -0.15 0.04", "O -3.70 -2.15 0.63", "Cu -4.59 2.22 -0.23", "O 2.28 -2.07 0.68", "Cu -1.44 2.17 -0.20", "O -3.02 1.25 -0.45", "Cu -5.16 -3.00 -0.01", "O -6.00 3.11 0.48", "Cu 1.37 2.23 -0.13", "Cu -3.36 -0.56 -0.19", "O -0.07 3.11 0.52", "Cu -2.32 -3.09 -0.07", "Cu 0.84 -2.93 0.03", "Cu 2.59 -0.44 -0.05", "O -0.19 -0.62 -1.78", "O -0.69 -3.82 -0.48", "O 2.95 1.32 -0.45", "Cu -7.42 2.19 -0.16"]}}, "orbital_levels_from_the_vacuum_eV": {"about": "A thin slab's edges differ from a thick crystal's, and may be those of either face. An empty level within 1.2 eV of the vacuum is left out.", "r²SCAN+rVV10": {"free_adsorbate": {"highest_filled": -5.74}, "clean_slab_on_the_mesh": {"highest_filled": -5.03, "lowest_empty": -4.16}, "with_the_adsorbate_on_the_mesh": {"highest_filled": -3.96, "lowest_empty": -3.02, "shares_of_those_on_the_adsorbate": [0.0, 0.01]}}, "HSE06": {"free_adsorbate": {"highest_filled": -6.36}, "clean_slab_on_the_mesh": {"highest_filled": -5.62, "lowest_empty": -3.6}, "with_the_adsorbate_on_the_mesh": {"highest_filled": -4.61, "lowest_empty": -2.52, "shares_of_those_on_the_adsorbate": [0.0, 0.01]}}}, "runs_below": "They are those on the slab with its adsorbate, and any that ran out of memory. The references' had like inputs, and are left out with their warnings. The first steps were stopped after six on purpose, which our DFT code can call a failure.", "run_times": ["run in our DFT code that needed more memory, 8 runs: 40 to 972 s each on 8 vCPUs (AMD EPYC, Intel Xeon).", "relaxations with a learned potential, and not DFT, 2 runs (117 atoms): 46 to 51 s each on one shared H100.", "search for poses with the learned potential PET-MAD-S 1.6.0 and D3, 2 runs (117 atoms): 1,168 to 2,045 s each on 16 vCPUs (AMD EPYC, Intel Xeon).", "r²SCAN+rVV10 first steps from several poses in our DFT code, 6 runs (117 atoms): 254 to 832 s each on 8 vCPUs (AMD EPYC, Intel Xeon).", "r²SCAN+rVV10 relaxation in our DFT code, 8 runs (117 atoms): 104 to 1,069 s each on 8 vCPUs (AMD EPYC, Intel Xeon).", "r²SCAN+rVV10 single point in our DFT code, 5 runs (117 atoms): 203 to 563 s each on 16 vCPUs (AMD EPYC, Intel Xeon).", "rev-vdW-DF2 and RPBE single points in our DFT code (117 atoms): 153 s on 8 vCPUs (Intel Xeon).", "HSE06 single point in our DFT code (117 atoms): 1,044 s on 8 vCPUs (Intel Xeon).", "ωB97M-V single point in our DFT code (117 atoms): 2,364 s on 16 vCPUs (Intel Xeon)."]}